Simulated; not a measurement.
{"formula": "La3Au2Zn9", "space_group": "Immm", "property": "orbital make-up of the electronic states", "method": {"name": "r²SCAN, with Löwdin's projections of the states", "program": "our DFT code", "known_error": "In our tests on 61 crystals, our DFT code and VASP agreed within 0.05 eV on a centre and 1 point on a share nine times in ten, but another choice of orbitals often changes a share by 10 to 60% of itself, and typically moves a centre by 0.1 eV, or by 0.3 for an early metal's d and 0.7 for a metal's p."}, "notes": ["Our DFT code projects the states on free atoms' orbitals, made orthogonal by Löwdin's method, and our own script averages over energy, so counts and shares are approximate.", "A shell's centre is the mean energy of the middle 80% of its filled states, over all its element's atoms, and its marks are the means around their 10% and 90% points. Its count includes its share of the bonds, so a formally empty shell has one too.", "In our tests against measurement (in arXiv:1505.05245 and arXiv:2007.11150), r²SCAN put the d states of Zn and Cd 1.6 to 3.2 eV too high.", "Energies are from the Fermi level, and states are counted down to −12 eV, or −17 for La 5d and Zn 3d. A shell may have gaps between its marks, so its centre is a mean and needn't be a level. Weight in a distant band can pull a mark far out, and the centre too.", "Densities of states are of both spins, and are converged to about 5%, except beside narrow peaks and in dips. Those at the Fermi level are averaged over about 0.1 eV, so beside a steep edge they take in its tail.", "The d shell of La is wide enough to take in part of the neighbours' states, so its weight in the filled states and at the Fermi level can be too high.", "The f shell of La is empty in the free atom, so its count is mixed in from other states, and its weight in the filled states and at the Fermi level depends much on the projection.", "These states are calculated without spin–orbit coupling, which would split Au 5d."], "caution": "Some of these results are doubtful; see the notes after them.", "structure": {"cell": {"a": 4.481, "b": 9.057, "c": 13.444}, "sites": [["La", "2a", 0, 0, 0], ["La", "4i", 0, 0, 0.3028], ["Au", "4h", 0, 0.2054, 0.5], ["Zn", "2d", 0.5, 0, 0.5], ["Zn", "8l", 0, 0.2827, 0.1333], ["Zn", "8l", 0, 0.3594, 0.3328]], "relaxed_in": "r²SCAN", "starting_structure": "a calculated one from the Alexandria database"}, "values": {"filled_shells": {"La 5d": {"electrons_per_atom": 3.0, "centre_eV": -2.24, "lower_mark_eV": -6.3, "upper_mark_eV": -0.2}, "La 4f": {"electrons_per_atom": 0.2, "centre_eV": -1.6, "lower_mark_eV": -5.8, "upper_mark_eV": -0.2}, "Au 5d": {"electrons_per_atom": 9.7, "centre_eV": -4.88, "lower_mark_eV": -6.2, "upper_mark_eV": -3.8}, "Zn 3d": {"electrons_per_atom": 10.0, "centre_eV": -7.47, "lower_mark_eV": -7.9, "upper_mark_eV": -7.0}}, "states_at_the_fermi_level_per_eV_per_atom": 0.56, "mean_states_per_eV_per_atom_in_ranges_from_the_fermi_level": {"−1.5 to 0 eV": 0.47, "−0.3 to 0 eV": 0.52, "0 to 0.3 eV": 0.5, "0 to 1.5 eV": 0.44}, "shares_at_the_fermi_level_percent": {"La 5d": 49, "La 4f": 4, "Au 5d": 2, "Zn 3d": 1, "the rest": 44}, "states_at_the_fermi_level_per_eV_per_atom_of_its_element": {"La 5d": 1.28, "La 4f": 0.11, "Au 5d": 0.079, "Zn 3d": 0.01}}, "ground_state": {"method": "r²SCAN", "program": "our DFT code", "energy_above_hull_meV_per_atom": 48, "magnetic_order": "none"}, "notes_on_the_results": {"notes": ["Within 1.5 eV of the Fermi level the density of states, per eV and atom and averaged over about 0.1 eV, is highest (0.63) at −0.75 eV. Within 1.5 eV of the Fermi level it is lowest (0.32) at −1.30 eV.", "The rest of the states lies in shells that aren't named, such as most elements' outer s, or in no orbital, as between the atoms. At the Fermi level it is so large that the named shells are a poor description. Most metals' empty p shells aren't projected on, so their neighbours' counts and shares take in part of that weight."]}, "run_times": {"this_property": ["Our DFT code, r²SCAN single point with density of states (14 atoms, 9×9×9 k-mesh, 16×16×16 k-mesh for the density of states): 1.9 min on 16 vCPUs (AMD EPYC)."]}}